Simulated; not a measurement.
{"formula": "CePt2Ge2", "space_group": "P4/nmm", "property": "magnetic ground state among collinear orders", "method": {"name": "r²SCAN", "program": "dft", "known_error": "On compounds of Ce, Yb and the actinides in our tests, it told rightly whether a magnet has a net moment or is an antiferromagnet in 29 of 41, and gave moments to 30 of 43 that have no magnetic order."}, "notes": ["The moments are spins alone, and a site's is that within a sphere whose radius is about 0.4 of its atom's shortest bond.", "The values with spin–orbit coupling rest on a further run, with no atom moved and the spins started along c. All the others leave it out. A small change in Ce's spin doesn't show that the coupling matters little.", "A real form can lie above another if it is made at high pressure or temperature. DFT can also misrank two forms, as r²SCAN puts rutile above anatase, and hcp Co above bcc.", "r²SCAN leaves the 4f electron of trivalent Ce at the Fermi level, which can make an insulator a metal. A partly filled 4f shell has several states in r²SCAN, and a calculation can end in one that is up to 0.1 eV per atom above the lowest.", "r²SCAN can give a metal moments that are too large, or that the real one lacks, and can choose the wrong order.", "The moment on Ce is the spin alone, without the orbital moment, which opposes the spin and is usually larger."], "caution": "Some of these results are doubtful; see the notes after them.", "values": {"magnetic_order": "antiferromagnetic", "kind_of_order_is_decided_in_this_method": true, "net_moment_μB_per_formula_unit": 0.0, "site_moments_μB": {"Ce": [0.95, -0.95]}, "with_spin_orbit": {"sizes_of_spin_moments_μB": {"Ce": 0.92}}, "without_it_on_the_same_k_points": {"sizes_of_spin_moments_μB": {"Ce": 0.94}}, "list_of_orders": [{"order": "the ground state's order (spins opposed in all of the Ce–Ce pairs at 4.40 Å, half at 5.74 Å and half at 5.92 Å)", "energy_meV_per_magnetic_atom": -7.4}, {"order": "spins opposed in none of the Ce–Ce pairs at 4.40 Å, all at 5.74 Å and all at 5.92 Å", "energy_meV_per_magnetic_atom": -5.7}, {"order": "spins opposed in half of the Ce–Ce pairs at 4.40 Å, half at 5.74 Å and half at 5.92 Å", "energy_meV_per_magnetic_atom": -4.7}, {"order": "spins opposed in none of the Ce–Ce pairs at 4.40 Å, none at 5.74 Å and all at 5.92 Å", "energy_meV_per_magnetic_atom": -4.3}, {"order": "parallel spins", "energy_meV_per_magnetic_atom": 0}]}, "structure": {"origin_choice": 2, "cell": {"a": 4.399, "c": 9.873}, "sites": [["Ce", "2c", 0.25, 0.25, 0.2548], ["Pt", "2a", 0.75, 0.25, 0], ["Pt", "2c", 0.25, 0.25, 0.6215], ["Ge", "2b", 0.75, 0.25, 0.5], ["Ge", "2c", 0.25, 0.25, 0.8713]], "relaxed_in": "r²SCAN", "starting_structure": "a calculated one from the Materials Project"}, "ground_state": {"method": "r²SCAN", "program": "dft", "energy_above_hull_meV_per_atom": 11}, "notes_on_the_results": {"notes": ["Spin–orbit coupling's changes are from two runs, with it and without it. The run without it is a repeat from larger moments, since a first one ended in another state. The run without it has the ground state's energy to within 3 meV per atom, and no repeat with it ended clearly lower, though a few starts can't rule out a lower state.", "By their coarse meshes of k-points, the list's energies can be several meV off.", "The crystal lies 11 meV per atom above another structure of this formula, one built by analogy with a form of LaPt₂Ge₂, in space group P2_1/c.", "Spins are opposed in all of the Ce–Ce pairs at 4.40 Å and in half at 5.76 Å. The spins form alternating (110) layers, 3.1 Å apart.", "This is the lowest state found from seven collinear starts. The list's distances and energies, per Ce, are from rougher runs with fewer k-points, on the structure relaxed from parallel spins. With the two compared states relaxed and with the full k-points, this state lies 7.5 meV per Ce below parallel spins. The list leaves out further states, from −1.3 up."]}}